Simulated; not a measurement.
{"formula": "C10H7FN2O2", "space_group": "P2_1", "property": "band gap under pressure", "method": {"name": "r²SCAN+rVV10, from cells of slightly less and more volume with the shape and atoms relaxed, at 0 K", "program": "dft", "known_error": "In our tests of r²SCAN on nine mostly stiff crystals without moments, the gap's dE/d ln V was on average 1.0 eV from the measured one and its dE/dP 7 meV per GPa, though a soft crystal's error per GPa can be many times that."}, "notes": ["Its molecules, chains or layers are only weakly bound to one another, so the modulus, and any slope per GPa, is rough.", "The remaining notes are on the crystal's structure and ground state.", "In a crystal of molecules, the gap in r²SCAN+rVV10 was typically 35 to 45% narrower than by G₀W₀ in our tests."], "caution": "Some of these results are doubtful; see the notes after them.", "structure": {"cell": {"a": 3.674, "b": 6.184, "c": 18.682, "beta": 92.5}, "sites": [["C", "2a", 0.0241, 0, 0.2231], ["C", "2a", 0.0625, 0.2646, 0.1288], ["C", "2a", 0.0969, 0.6213, 0.9202], ["C", "2a", 0.1281, 0.2072, 0.2011], ["C", "2a", 0.1404, 0.3564, 0.8251], ["C", "2a", 0.1958, 0.4196, 0.8957], ["C", "2a", 0.2882, 0.3668, 0.2491], ["C", "2a", 0.3007, 0.7418, 0.5773], ["C", "2a", 0.415, 0.042, 0.6448], ["C", "2a", 0.441, 0.3496, 0.3159], ["H", "2a", 0.0614, 0.9493, 0.2783], ["H", "2a", 0.1482, 0.665, 0.9758], ["H", "2a", 0.1419, 0.4241, 0.1109], ["H", "2a", 0.1374, 0.0544, 0.5419], ["H", "2a", 0.2311, 0.1989, 0.808], ["H", "2a", 0.2917, 0.5317, 0.2292], ["H", "2a", 0.4993, 0.0145, 0.3497], ["O", "2a", 0.1895, 0.6256, 0.5285], ["O", "2a", 0.4274, 0.2304, 0.6648], ["N", "2a", 0.2634, 0.9647, 0.5818], ["N", "2a", 0.4867, 0.6758, 0.6389], ["F", "2a", 0.3572, 0.2784, 0.9424]], "relaxed_in": "r²SCAN+rVV10", "starting_structure": "a measured one from the Crystallography Open Database"}, "values": {"gap_slope_with_pressure_meV_per_GPa": -71.5, "gap_slope_with_log_volume_eV": 1.03, "least_direct_gap_slope_with_log_volume_eV": 0.88, "hydrostatic_bulk_modulus_GPa": 14.5}, "ground_state": {"method": "r²SCAN+rVV10", "program": "dft", "energy_above_hull_meV_per_atom": 236, "band_gap_eV": 2.53, "magnetic_order": "none"}, "notes_on_the_results": {"notes": ["With 2% less and more volume (steps of 0.02 in ln V), and the shape and atoms relaxed, the pressure changes by +0.32 and −0.26 GPa, which is a bulk modulus of 14.5 GPa. Each 1% of volume changes a by 0.55%, b by 0.14% and c by 0.32%, and the angles too.", "The r²SCAN+rVV10 gap changes by −22 meV when squeezed and by +19 meV when stretched, so dE/d ln V is 1.03 eV and dE/dP is −71.5 meV per GPa.", "The least direct gap changes by −18 meV when squeezed and by +17 meV when stretched, so its dE/d ln V is 0.88 eV and its dE/dP is −60.8 meV per GPa.", "Its elastic constants didn't settle whether the structure is mechanically stable, and these results are for it with its symmetry kept.", "A slope of under 1 eV in the volume is within the method's error, so even its sign is unsure.", "The remaining notes are on the crystal's structure and ground state.", "Its volume ends 6% smaller than in the measured structure from which it began. The calculation leaves out thermal and zero-point expansion."]}, "run_times": {"this_property": ["r²SCAN+rVV10 relaxation in a fixed cell, 7 runs (44 atoms, 90 k-points): from 31 s (1 step) to 53 s (9 steps) on 16 vCPUs, summing to 4.9 min.", "r²SCAN+rVV10 single point with band energies, 3 runs (44 atoms, bands at 34 k-points): from 11 s (20 k-points) to 37 s (24 k-points) on 16 vCPUs, summing to 60 s.", "Together these used 94 vCPU-minutes."]}}